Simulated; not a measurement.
{"formula": "In2TiF6", "space_group": "P-3m1", "property": "infrared spectrum", "method": {"name": "r²SCAN+U (U = 1.4 eV on Ti), from the harmonic vibrations at Γ and the Born charges", "program": "dft", "known_error": "In our tests of r²SCAN on 200 measured infrared and Raman lines of 41 crystals, half of the frequencies were within 1.6% and nine in ten within 7%, soft ones worst, but no intensity was compared with a measurement."}, "notes": ["By symmetry, the optical modes are 3A1g + 4Eg, seen in Raman spectra alone; 3A2u + 4Eu, seen in infrared spectra alone; and A1u + A2g, seen in neither.", "Only a few kinds of bond are examined in naming a mode's motion, so it may also stretch others.", "The lines are at their harmonic, transverse frequencies, and a negative one is imaginary. Stability away from Γ wasn't calculated. Intensities are areas, averaged over directions and for a mole of the formula as it's written. A relative one has the largest as 100, and is null where symmetry forbids the line. Brackets give the direction of the field that is absorbed. Only the main shares of the kinetic energy are given.", "The remaining notes are on the crystal's structure and ground state.", "In our tests on five chlorides and bromides, the gap in r²SCAN with a U was up to 1.5 eV too narrow. We have tested no fluoride, whose gap may be several eV too narrow."], "caution": "Some of these results are doubtful; see the notes after them.", "values": {"infrared_active_lines": 7, "strongest_line_cm-1": null, "as_calculated_for_the_unstable_structure": {"strongest_line_cm-1": 521, "its_intensity_km_per_mol": 2394, "total_intensity_km_per_mol": 4743, "highest_polar_longitudinal_frequency_cm-1": 626, "lines": [{"frequency_cm-1": -32, "symmetry": "Eu (⊥ c)", "relative_intensity": 27, "raman_active": false, "kinetic_energy": "F 52%, In 40%", "motion": "shifts TiF₆ groups"}, {"frequency_cm-1": 25, "symmetry": "A1g", "relative_intensity": null, "raman_active": true, "kinetic_energy": "In 100%"}, {"frequency_cm-1": 45, "symmetry": "A2u (∥ c)", "relative_intensity": 12, "raman_active": false, "kinetic_energy": "F 51%, In 40%", "motion": "shifts TiF₆ groups"}, {"frequency_cm-1": 51, "symmetry": "Eg", "relative_intensity": null, "raman_active": true, "kinetic_energy": "F 95%", "motion": "turns TiF₆ groups"}, {"frequency_cm-1": 51, "symmetry": "A2g", "relative_intensity": null, "raman_active": false, "kinetic_energy": "F 100%", "motion": "turns TiF₆ groups"}, {"frequency_cm-1": 62, "symmetry": "Eg", "relative_intensity": null, "raman_active": true, "kinetic_energy": "In 94%"}, {"frequency_cm-1": 154, "symmetry": "Eu (⊥ c)", "relative_intensity": 0, "raman_active": false, "kinetic_energy": "F 99%", "motion": "bends TiF₆ groups"}, {"frequency_cm-1": 161, "symmetry": "A1u", "relative_intensity": null, "raman_active": false, "kinetic_energy": "F 100%", "motion": "bends TiF₆ groups"}, {"frequency_cm-1": 245, "symmetry": "Eg", "relative_intensity": null, "raman_active": true, "kinetic_energy": "F 100%", "motion": "bends TiF₆ groups"}, {"frequency_cm-1": 248, "symmetry": "A2u (∥ c)", "relative_intensity": 2, "raman_active": false, "kinetic_energy": "F 65%, Ti 34%", "motion": "bends TiF₆ groups"}, {"frequency_cm-1": 270, "symmetry": "A1g", "relative_intensity": null, "raman_active": true, "kinetic_energy": "F 100%", "motion": "bends TiF₆ groups"}, {"frequency_cm-1": 274, "symmetry": "Eu (⊥ c)", "relative_intensity": 4, "raman_active": false, "kinetic_energy": "F 70%, Ti 30%", "motion": "bends TiF₆ groups"}, {"frequency_cm-1": 427, "symmetry": "Eg", "relative_intensity": null, "raman_active": true, "kinetic_energy": "F 100%", "motion": "stretches Ti–F antisymmetrically"}, {"frequency_cm-1": 503, "symmetry": "A2u (∥ c)", "relative_intensity": 53, "raman_active": false, "kinetic_energy": "F 55%, Ti 45%", "motion": "stretches Ti–F antisymmetrically"}, {"frequency_cm-1": 521, "symmetry": "Eu (⊥ c)", "relative_intensity": 100, "raman_active": false, "kinetic_energy": "F 50%, Ti 50%", "motion": "stretches Ti–F antisymmetrically"}, {"frequency_cm-1": 579, "symmetry": "A1g", "relative_intensity": null, "raman_active": true, "kinetic_energy": "F 100%", "motion": "stretches Ti–F symmetrically"}]}}, "structure": {"cell": {"a": 5.934, "c": 4.759}, "sites": [["In", "2d", "1/3", "2/3", 0.3719], ["Ti", "1a", 0, 0, 0], ["F", "6i", 0.151, 0.849, 0.7764]], "relaxed_in": "r²SCAN+U (U = 1.4 eV on Ti)", "starting_structure": "a calculated one, made by putting other elements into a structure from the Materials Project or the Crystallography Open Database and relaxing it with the learned potential PET-OMat"}, "ground_state": {"method": "r²SCAN+U", "program": "dft", "energy_above_hull_meV_per_atom": 41, "magnetic_order": "none"}, "notes_on_the_results": {"notes": ["No line or strength counts as a value, since the structure is unstable.", "The Born charges, as means over directions and each element's atoms, are 2.10 for In, 5.11 for Ti and −1.55 for F. A line's dipole needn't follow from the mean Born charges, since their principal values run from −2.75 to −0.72 for F.", "An imaginary frequency means that in r²SCAN+U the crystal would distort along that vibration. Moving the atoms along the vibration at 32i cm⁻¹ would lower the space group to Cm or C2, or further, depending on how its components are combined.", "The remaining notes are on the crystal's structure and ground state.", "Another structure of this formula, one from Alexandria in space group C2/m, lies 24 meV per atom below the crystal."]}, "run_times": {"this_property": ["r²SCAN+U DFPT Γ-point phonons, permittivity and Born charges with their ground state (9 atoms, 150 k-points, further k-points of its own for the field's response): 35 s on 16 vCPUs (AMD EPYC)."]}}